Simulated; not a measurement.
{"formula": "SrCu2Te2", "space_group": "P-3m1", "property": "effective masses", "method": {"name": "r²SCAN+rVV10 without spin–orbit coupling or phonons, as the bare bands' conductivity masses, averaged over each edge's carriers at 300 K", "program": "The DFT code and BoltzTraP2 26.3.1", "known_error": "In our tests against HSE06 with spin–orbit coupling, r²SCAN's mean masses were 8% off for the electrons of 12 semiconductors and 13% off for the holes of nine, which were mostly too light."}, "notes": ["A carrier's mass is the harmonic mean over directions.", "The distance to the next band is the least at one k-point, among the states within 0.1 eV of the edge.", "Spin–orbit coupling on its heavy atoms can change the masses markedly.", "Spin–orbit coupling splits a degenerate valence top, and can make the holes' density-of-states mass lighter.", "The remaining notes are on the crystal's structure and ground state.", "r²SCAN+rVV10 puts Cu's and Ag's filled d levels too high, so such a compound's gap is typically 0.6 to 1.1 eV too narrow, and can close.", "With spin–orbit coupling a gap in r²SCAN+rVV10 is usually too narrow, so it needn't be nearer the real one than the gap without."], "caution": "The crystal's structure or ground state is in some doubt; see the notes after the results.", "structure": {"cell": {"a": 4.41, "c": 7.433}, "sites": [["Sr", "1a", 0, 0, 0], ["Cu", "2d", "1/3", "2/3", 0.3614], ["Te", "2d", "1/3", "2/3", 0.7246]], "relaxed_in": "r²SCAN+rVV10", "starting_structure": "a calculated one from the Alexandria database"}, "values": {"electron_mass_mₑ": 0.41, "electron_masses_by_direction_mₑ": {"in the ab plane": 0.29, "along c": 3.5}, "electron_density_of_states_mass_mₑ": 2.1, "effective_density_of_conduction_states_at_300_K_per_cm3": 7.5e+19, "conduction_bottom_at": "M", "distance_to_the_next_conduction_band_eV": 0.26, "hole_mass_mₑ": 0.39, "hole_masses_by_direction_mₑ": {"in the ab plane": 0.31, "along c": 0.82}, "hole_density_of_states_mass_mₑ": 0.74, "effective_density_of_valence_states_at_300_K_per_cm3": 1.6e+19, "valence_top_at": "Γ", "distance_to_the_next_valence_band_eV": 0.0}, "ground_state": {"method": "r²SCAN+rVV10", "program": "dft", "energy_above_hull_meV_per_atom": 98, "magnetic_order": "none"}, "notes_on_the_results": {"notes": ["Two bands meet at the valence top, to within 5 meV.", "The remaining notes are on the crystal's structure and ground state.", "Another structure of this formula, one built by analogy in space group Pnma, lies 39 meV per atom below the crystal."]}, "run_times": {"this_property": ["r²SCAN+rVV10 single point with band energies, 5 runs (5 atoms, 75 k-points): from 4 s (bands at 54 k-points) to 12 s (bands at 250 k-points) on 4 vCPUs (AMD EPYC), summing to 37 s.", "r²SCAN+rVV10 single point with band energies, 2 runs (5 atoms, 75 k-points, bands at 320 k-points): 6 to 7 s each on 16 vCPUs (AMD EPYC).", "BoltzTraP2, band interpolation and Boltzmann transport (5 atoms, 5 bands, 734 irreducible k-points): 30 s on 4 vCPUs (Intel Xeon).", "Together these used 7.9 vCPU-minutes."]}}